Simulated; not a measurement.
{"formula": "Ho3Tl5", "space_group": "Cmcm", "property": "core-level shift in X-ray photoemission", "of": {"line": "Ho 3d", "reference": "holmium, in space group 194"}, "method": {"name": "r²SCAN without spin–orbit coupling, with a core electron lifted to the Fermi level on one atom in a supercell of 48 atoms, and the valence electrons relaxed (ΔSCF). Our own script subtracts the reference crystal's result", "program": "VASP 6.6.1", "known_error": "We have set no line of Ho against a measurement, and it may miss by more than other elements' did. In our tests on 43 lines of metals it missed the measured shifts by 0.3 eV on average, and Pd's and Pt's in intermetallics were about 0.6 too high."}, "notes": ["The 4f shell of Ho is frozen as in the trivalent ion, so it neither screens a hole nor couples to it. A real line is a multiplet, and lies several eV away if the ion has another valence.", "The sites of Ho are numbered as the structure lists them, and a value without a site is the mean over its atoms.", "A positive shift is a higher binding energy than the reference's. The initial-state part is from the level's depth in the ground state, and the screening part is positive where the hole is screened less well than in the reference. Satellites, vibrations and surfaces are left out.", "The level's depth is from the crystal's own cell, and the screening part from two runs of the supercell with the same settings, with the hole and without. There the hole's atom is a species of its own, and the others may have softer PAW files.", "The reference was calculated at its structure as relaxed in r²SCAN.", "The remaining notes are on the crystal's structure and ground state.", "Ho is calculated as trivalent, with its 4f electrons held in the core, so their moment and levels are left out. Its PAW file is pslibrary's, regenerated with an added f projector that was set by agreement with VASP.", "The ground state's values with spin–orbit coupling are our DFT code's without it, plus the changes that VASP finds in r²SCAN, since our DFT code can't add it with our PAW files that hold 4f electrons in the core."], "values": {"binding_energy_shift_eV": 0.86, "initial_state_part_eV": 0.87, "screening_part_eV": -0.01, "binding_energy_shift_by_site_eV": {"Ho1": 0.67, "Ho2": 0.95}, "initial_state_part_by_site_eV": {"Ho1": 0.69, "Ho2": 0.96}, "screening_part_by_site_eV": {"Ho1": -0.02, "Ho2": 0.0}, "counted_from": "the Fermi level", "reference_counted_from": "the Fermi level"}, "structure": {"cell": {"a": 9.955, "b": 8.057, "c": 10.424}, "sites": [["Ho", "4c", 0, 0.1147, 0.25], ["Ho", "8e", 0.2946, 0, 0], ["Tl", "4c", 0, 0.5032, 0.25], ["Tl", "8f", 0, 0.197, 0.5373], ["Tl", "8g", 0.2212, 0.7922, 0.25]], "relaxed_in": "r²SCAN", "starting_structure": "a calculated one from the Materials Project"}, "ground_state": {"method": "r²SCAN", "program": "our DFT code", "energy_above_hull_meV_per_atom": 0, "magnetic_order_without_4f_moments": "none"}, "notes_on_the_results": {"notes": ["Only the shift is given, since we have no measured line of the reference to set a scale."]}, "run_times": {"this_property": ["VASP, r²SCAN ground state with its core levels, 2 runs: 33 s (2 atoms, 4,332 k-points) and 9.1 min (16 atoms, 216 k-points) on 16 vCPUs.", "VASP, r²SCAN ΔSCF core-level binding energy from a ground state and a core-hole run, 3 runs: from 9.5 min (36 atoms, 3×3×3 k-mesh) to 16 min (48 atoms, 24 k-points) on 16 vCPUs, summing to 41 min.", "Together these used 13 vCPU-hours.", "Its runs, timed or not, include those on its reference."]}}